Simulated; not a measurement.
{"formula": "ZrCuAu", "space_group": "I4mm", "property": "orbital make-up of the electronic states", "method": {"name": "r²SCAN, with Löwdin's projections of the states", "program": "our DFT code", "known_error": "In our tests on 61 crystals, our DFT code and VASP agreed within 0.05 eV on a centre and 1 point on a share nine times in ten, but another choice of orbitals often changes a share by 10 to 60% of itself, and typically moves a centre by 0.1 eV, or by 0.3 for an early metal's d and 0.7 for a metal's p."}, "notes": ["Our DFT code projects the states on free atoms' orbitals, made orthogonal by Löwdin's method, and our own script averages over energy, so counts and shares are approximate.", "A shell's centre is the mean energy of the middle 80% of its filled states, over all its element's atoms, and its marks are the means around their 10% and 90% points. Its count includes its share of the bonds, so a formally empty shell has one too.", "Energies are from the Fermi level, and states are counted down to −12 eV, or −17 for Zr 4d. A shell may have gaps between its marks, so its centre is a mean and needn't be a level. Weight in a distant band can pull a mark far out, and the centre too.", "Densities of states are of both spins, and are converged to about 5%, except beside narrow peaks and in dips. Those at the Fermi level are averaged over about 0.1 eV, so beside a steep edge they take in its tail.", "The rest of the states lies in shells that aren't named, such as most elements' outer s, or in no orbital, as between the atoms. Most metals' empty p shells aren't projected on, so their neighbours' counts and shares take in part of that weight.", "These states are calculated without spin–orbit coupling, which would split Au 5d."], "caution": "The crystal's structure or ground state is in some doubt; see the notes after the results.", "structure": {"cell": {"a": 3.435, "c": 8.697}, "sites": [["Zr", "2a", 0, 0, 0], ["Cu", "2a", 0, 0, 0.3313], ["Au", "2a", 0, 0, 0.6784]], "relaxed_in": "r²SCAN", "starting_structure": "a calculated one from the Open Quantum Materials Database"}, "values": {"filled_shells": {"Zr 4d": {"electrons_per_atom": 3.2, "centre_eV": -2.78, "lower_mark_eV": -6.3, "upper_mark_eV": -0.5}, "Cu 3d": {"electrons_per_atom": 9.7, "centre_eV": -3.47, "lower_mark_eV": -4.6, "upper_mark_eV": -2.9}, "Au 5d": {"electrons_per_atom": 9.5, "centre_eV": -5.73, "lower_mark_eV": -6.6, "upper_mark_eV": -3.8}}, "states_at_the_fermi_level_per_eV_per_atom": 0.33, "mean_states_per_eV_per_atom_in_ranges_from_the_fermi_level": {"−1.5 to 0 eV": 0.39, "−0.3 to 0 eV": 0.27, "0 to 0.3 eV": 0.48, "0 to 1.5 eV": 0.77}, "shares_at_the_fermi_level_percent": {"Zr 4d": 70, "Cu 3d": 6, "Au 5d": 5, "the rest": 19}, "states_at_the_fermi_level_per_eV_per_atom_of_its_element": {"Zr 4d": 0.69, "Cu 3d": 0.062, "Au 5d": 0.054}}, "ground_state": {"method": "r²SCAN", "program": "our DFT code", "energy_above_hull_meV_per_atom": 61, "magnetic_order": "antiferromagnetic", "kind_of_order_is_decided_in_this_method": false}, "notes_on_the_results": {"notes": ["Within 1.5 eV of the Fermi level the density of states, per eV and atom and averaged over about 0.1 eV, is highest (1.12) at the upper end of that range. Within 1.5 eV of the Fermi level it is lowest (0.21) at −0.25 eV.", "The remaining notes are on the crystal's structure and ground state.", "The magnetic order is undecided, since the lowest states are too close to rank with confidence. DFT often gives a metal weak moments that the real one lacks, so this one's may not be real."]}, "run_times": {"this_property": ["Our DFT code, r²SCAN single point with density of states (6 atoms, 400 k-points, 2,888-point k-mesh for the density of states, spin-polarised): 61 s on 16 vCPUs (Intel Xeon)."]}}